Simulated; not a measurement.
{"formula": "Y4Ni3Ir", "space_group": "Pmm2", "property": "electric field gradients and quadrupole couplings", "method": {"name": "r²SCAN", "program": "our DFT code", "known_error": "These runs use's own PAW data, which differ from the ground state's."}, "notes": ["The gradients are for atoms at rest. Vzz is the tensor's principal value of largest size. A coupling is the size of eQVzz/h, for the isotope's tabulated quadrupole moment Q (Stone, IAEA, INDC(NDS)-0833, 2021). A site's number counts its element's sites in the structure's order.", "Spin–orbit coupling is left out, which can move the gradients at and beside Ir. In our tests it moved some heavy elements' by next to nothing, and Bi's in Bi₂Se₃ by over half."], "caution": "Some of these results are doubtful; see the notes after them.", "structure": {"cell": {"a": 3.882, "b": 4.064, "c": 10.399}, "sites": [["Y", "1a", 0, 0, 0], ["Y", "1b", 0, 0.5, 0.2845], ["Y", "1c", 0.5, 0, 0.503], ["Y", "1d", 0.5, 0.5, 0.7844], ["Ni", "1a", 0, 0, 0.7062], ["Ni", "1b", 0, 0.5, 0.5769], ["Ni", "1c", 0.5, 0, 0.2202], ["Ir", "1d", 0.5, 0.5, 0.0696]], "relaxed_in": "r²SCAN", "starting_structure": "a calculated one from the Alexandria database"}, "values": {"sites": {"Y1": {"Vzz_1e21_V_per_m2": 4.67, "asymmetry": 0.82}, "Y2": {"Vzz_1e21_V_per_m2": -3.02, "asymmetry": 0.31}, "Y3": {"Vzz_1e21_V_per_m2": -1.3, "asymmetry": 0.42}, "Y4": {"Vzz_1e21_V_per_m2": 2.04, "asymmetry": 0.54}, "Ni1": {"Vzz_1e21_V_per_m2": 2.39, "asymmetry": 0.8, "isotope": "61Ni", "quadrupole_coupling_size_MHz": 9.38, "highest_NQR_line_MHz": 5.17}, "Ni2": {"Vzz_1e21_V_per_m2": 2.19, "asymmetry": 0.47, "isotope": "61Ni", "quadrupole_coupling_size_MHz": 8.56, "highest_NQR_line_MHz": 4.44}, "Ni3": {"Vzz_1e21_V_per_m2": 3.15, "asymmetry": 0.8, "isotope": "61Ni", "quadrupole_coupling_size_MHz": 12.3, "highest_NQR_line_MHz": 6.8}, "Ir": {"Vzz_1e21_V_per_m2": 16.1, "asymmetry": 0.13, "Vzz_axis": "along a", "isotope": "191Ir", "quadrupole_coupling_size_MHz": 318, "highest_NQR_line_MHz": 159}}}, "ground_state": {"method": "r²SCAN", "program": "our DFT code", "energy_above_hull_meV_per_atom": 17, "magnetic_order": "none"}, "notes_on_the_results": {"notes": ["By Löwdin's projections in our DFT code, Ir's d orbitals hold 8.24 electrons, and dxy + dx²−y² − (dxz + dyz)/2 − dz² is −0.05, with z along the axis of Vzz. These counts move charge from anions to cations, so they compare only between sites with like neighbours, and to about 0.03 electron. A positive imbalance makes Vzz more positive, but uneven p orbitals, which aren't counted, often outweigh it.", "The gradient at Ir is less sure than the known error says.", "The gradient at Ni1, Ni2 and Ni3 is less sure than the known error says. In our repeats of gradients over 0.3 × 10²¹ V/m² that passed our other checks, our DFT code's and VASP's sizes differed by over a quarter at 17 of 48 sites of Ni, against 4% of the sites of most other elements.", "At Y1, Y2, Y3, Y4, Ni1, Ni2 and Ni3, a coarser mesh of k-points may change the gradient by up to a quarter, or by 0.04 × 10²¹ V/m² where it is small.", "Where the asymmetry is near 1, Vzz's sign and axis say little."]}, "run_times": {"this_property": ["Our DFT code, r²SCAN single point with electric field gradients (8 atoms, 2,400 k-points): 2.0 min on 4 vCPUs (Intel Xeon).", "Our DFT code, r²SCAN single point with electric field gradients on a coarser k-mesh as a check (8 atoms, 1,170 k-points): 46 s on 4 vCPUs (Intel Xeon).", "Our DFT code, r²SCAN single point (8 atoms, 528 k-points): 62 s on 4 vCPUs (AMD EPYC).", "Together these used 15 vCPU-minutes."]}}